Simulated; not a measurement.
{"series": "Ions by the loss of CF3 from Al(CF3)X2, in the gas", "what_changes": "the ligand X", "about": "These values are gathered from the members' own records, and the series may have further members that aren't given here. A pair of members is compared in the methods that have both. The methods disagree on it if two put it in opposite orders, each by more than any stated margin, and it's otherwise too close to tell if one is within that margin. Signs are counted likewise. A percentage is null where the mean size is within the margin. Agreement between methods doesn't show that they're right.", "quantities": [{"quantity": "the threshold at 0 K of dissociative attachment, with the electron on what is lost, in eV", "methods_and_checks": ["A threshold is the least energy that an electron has to bring for the parts at rest, with no barrier or resonance calculated, and a negative one means that the step gives out energy. Single points in PySCF, in a triple-zeta basis with diffuse functions (quadruple zeta for CCSD(T)), on ωB97X-D3(BJ) structures, with a shared spin–orbit shift and, unless the value is vertical, zero-point energy. A member may never have been made. Each ion has the lowest form that any start reached. Other isomers weren't searched for, and may lie lower. Thresholds of attachment aren't checked against measurements."], "members": [{"member": "e⁻ + AlH2(CF3) → AlH2 + CF3⁻ (X = H)", "ωB97M-V": 1.68, "PBE0-D3(BJ)": 1.66, "r²SCAN-D4": 1.58, "B2GP-PLYP-D3(BJ)": 1.68, "CCSD(T)": 1.66}, {"member": "e⁻ + AlMe2(CF3) → AlMe2 + CF3⁻ (X = Me)", "ωB97M-V": 1.87, "PBE0-D3(BJ)": 1.82, "r²SCAN-D4": 1.75, "B2GP-PLYP-D3(BJ)": 1.83, "CCSD(T)": 1.83}, {"member": "e⁻ + Al(CF3)Cl2 → AlCl2 + CF3⁻ (X = Cl)", "ωB97M-V": 1.55, "PBE0-D3(BJ)": 1.54, "r²SCAN-D4": 1.47, "B2GP-PLYP-D3(BJ)": 1.53, "CCSD(T)": 1.54}], "agreement": {"margin": 0.05, "all methods": {"on_each_member's_sign": {"agree": 3, "disagree": 0}, "on_each_pair's_order": {"agree": 3, "disagree": 0}}, "PBE0-D3(BJ) against ωB97M-V": {"on_each_member's_sign": {"agree": 3, "disagree": 0}, "on_each_pair's_order": {"agree": 3, "disagree": 0}, "mean_difference": -0.0267, "mean_absolute_difference_as_percent_of_the_mean_size": 1.6, "mean_absolute_difference_in_changes_between_members_as_percent_of_their_mean_size": 12.5}, "r²SCAN-D4 against ωB97M-V": {"on_each_member's_sign": {"agree": 3, "disagree": 0}, "on_each_pair's_order": {"agree": 3, "disagree": 0}, "mean_difference": -0.1, "mean_absolute_difference_as_percent_of_the_mean_size": 5.9, "mean_absolute_difference_in_changes_between_members_as_percent_of_their_mean_size": 12.5}, "B2GP-PLYP-D3(BJ) against ωB97M-V": {"on_each_member's_sign": {"agree": 3, "disagree": 0}, "on_each_pair's_order": {"agree": 3, "disagree": 0}, "mean_difference": -0.02, "mean_absolute_difference_as_percent_of_the_mean_size": 1.2, "mean_absolute_difference_in_changes_between_members_as_percent_of_their_mean_size": 12.5}, "CCSD(T) against ωB97M-V": {"on_each_member's_sign": {"agree": 3, "disagree": 0}, "on_each_pair's_order": {"agree": 3, "disagree": 0}, "mean_difference": -0.0233, "mean_absolute_difference_as_percent_of_the_mean_size": 1.4, "mean_absolute_difference_in_changes_between_members_as_percent_of_their_mean_size": 9.4}}}, {"quantity": "the threshold at 0 K of dissociative ionisation, in eV", "methods_and_checks": ["A threshold is the least energy that an electron has to bring for the parts at rest, with no barrier or resonance calculated, and a negative one means that the step gives out energy. Single points in PySCF, in a triple-zeta basis with diffuse functions (quadruple zeta for CCSD(T)), on ωB97X-D3(BJ) structures, with a shared spin–orbit shift and, unless the value is vertical, zero-point energy. A member may never have been made. Each ion has the lowest form that any start reached. Other isomers weren't searched for, and may lie lower. The check that follows covers only the members that are marked as within it. On 16 measured thresholds of dissociative ionisation (of halomethanes, three hydrides and three carbonyls), ωB97M-V is off by a mean of 0.25 eV (2.1%), which passes the limit of 3% that was set beforehand, as do its trends."], "members": [{"member": "e⁻ + AlH2(CF3) → AlH2⁺ + CF3 + 2 e⁻ (X = H)", "ωB97M-V": 10.49, "PBE0-D3(BJ)": 10.37, "r²SCAN-D4": 10.37, "B2GP-PLYP-D3(BJ)": 10.39, "CCSD(T)": 10.52}, {"member": "e⁻ + AlMe2(CF3) → AlMe2⁺ + CF3 + 2 e⁻ (X = Me)", "ωB97M-V": 9.7, "PBE0-D3(BJ)": 9.51, "r²SCAN-D4": 9.52, "B2GP-PLYP-D3(BJ)": 9.59, "CCSD(T)": 9.77}, {"member": "e⁻ + Al(CF3)Cl2 → AlCl2⁺ + CF3 + 2 e⁻ (X = Cl)", "ωB97M-V": 11.12, "PBE0-D3(BJ)": 10.97, "r²SCAN-D4": 10.93, "B2GP-PLYP-D3(BJ)": 11.0, "CCSD(T)": 11.13}], "agreement": {"margin": 0.05, "all methods": {"on_each_member's_sign": {"agree": 3, "disagree": 0}, "on_each_pair's_order": {"agree": 3, "disagree": 0}}, "PBE0-D3(BJ) against ωB97M-V": {"on_each_member's_sign": {"agree": 3, "disagree": 0}, "on_each_pair's_order": {"agree": 3, "disagree": 0}, "mean_difference": -0.153, "mean_absolute_difference_as_percent_of_the_mean_size": 1.5, "mean_absolute_difference_in_changes_between_members_as_percent_of_their_mean_size": 4.9}, "r²SCAN-D4 against ωB97M-V": {"on_each_member's_sign": {"agree": 3, "disagree": 0}, "on_each_pair's_order": {"agree": 3, "disagree": 0}, "mean_difference": -0.163, "mean_absolute_difference_as_percent_of_the_mean_size": 1.6, "mean_absolute_difference_in_changes_between_members_as_percent_of_their_mean_size": 4.9}, "B2GP-PLYP-D3(BJ) against ωB97M-V": {"on_each_member's_sign": {"agree": 3, "disagree": 0}, "on_each_pair's_order": {"agree": 3, "disagree": 0}, "mean_difference": -0.11, "mean_absolute_difference_as_percent_of_the_mean_size": 1.1, "mean_absolute_difference_in_changes_between_members_as_percent_of_their_mean_size": 1.4}, "CCSD(T) against ωB97M-V": {"on_each_member's_sign": {"agree": 3, "disagree": 0}, "on_each_pair's_order": {"agree": 3, "disagree": 0}, "mean_difference": 0.0367, "mean_absolute_difference_as_percent_of_the_mean_size": 0.4, "mean_absolute_difference_in_changes_between_members_as_percent_of_their_mean_size": 4.2}}}, {"quantity": "the threshold at 0 K of dissociative attachment, with the electron on what remains, in eV", "methods_and_checks": ["A threshold is the least energy that an electron has to bring for the parts at rest, with no barrier or resonance calculated, and a negative one means that the step gives out energy. Single points in PySCF, in a triple-zeta basis with diffuse functions (quadruple zeta for CCSD(T)), on ωB97X-D3(BJ) structures, with a shared spin–orbit shift and, unless the value is vertical, zero-point energy. A member may never have been made. Each ion has the lowest form that any start reached. Other isomers weren't searched for, and may lie lower. Thresholds of attachment aren't checked against measurements."], "members": [{"member": "e⁻ + AlH2(CF3) → AlH2⁻ + CF3 (X = H)", "ωB97M-V": 2.41, "PBE0-D3(BJ)": 2.16, "r²SCAN-D4": 2.16, "B2GP-PLYP-D3(BJ)": 2.41, "CCSD(T)": 2.31}, {"member": "e⁻ + AlMe2(CF3) → AlMe2⁻ + CF3 (X = Me)", "ωB97M-V": 2.78, "PBE0-D3(BJ)": 2.54, "r²SCAN-D4": 2.54, "B2GP-PLYP-D3(BJ)": 2.68, "CCSD(T)": 2.61}, {"member": "e⁻ + Al(CF3)Cl2 → AlCl2⁻ + CF3 (X = Cl)", "ωB97M-V": 0.96, "PBE0-D3(BJ)": 0.81, "r²SCAN-D4": 0.89, "B2GP-PLYP-D3(BJ)": 0.94, "CCSD(T)": 0.96}], "agreement": {"margin": 0.05, "all methods": {"on_each_member's_sign": {"agree": 3, "disagree": 0}, "on_each_pair's_order": {"agree": 3, "disagree": 0}}, "PBE0-D3(BJ) against ωB97M-V": {"on_each_member's_sign": {"agree": 3, "disagree": 0}, "on_each_pair's_order": {"agree": 3, "disagree": 0}, "mean_difference": -0.213, "mean_absolute_difference_as_percent_of_the_mean_size": 10.4, "mean_absolute_difference_in_changes_between_members_as_percent_of_their_mean_size": 5.5}, "r²SCAN-D4 against ωB97M-V": {"on_each_member's_sign": {"agree": 3, "disagree": 0}, "on_each_pair's_order": {"agree": 3, "disagree": 0}, "mean_difference": -0.187, "mean_absolute_difference_as_percent_of_the_mean_size": 9.1, "mean_absolute_difference_in_changes_between_members_as_percent_of_their_mean_size": 9.9}, "B2GP-PLYP-D3(BJ) against ωB97M-V": {"on_each_member's_sign": {"agree": 3, "disagree": 0}, "on_each_pair's_order": {"agree": 3, "disagree": 0}, "mean_difference": -0.04, "mean_absolute_difference_as_percent_of_the_mean_size": 2.0, "mean_absolute_difference_in_changes_between_members_as_percent_of_their_mean_size": 5.5}, "CCSD(T) against ωB97M-V": {"on_each_member's_sign": {"agree": 3, "disagree": 0}, "on_each_pair's_order": {"agree": 3, "disagree": 0}, "mean_difference": -0.09, "mean_absolute_difference_as_percent_of_the_mean_size": 4.4, "mean_absolute_difference_in_changes_between_members_as_percent_of_their_mean_size": 9.3}}}]}